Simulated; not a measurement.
{"formula": "SrRh2O6", "space_group": "P-31m", "property": "relaxed structure and formation energy", "method": {"name": "r²SCAN", "program": "dft", "known_error": "On oxides and halides in our tests, it missed measured formation enthalpies by 0.07 eV per atom and volumes by 1% on average. Its competing phases and elements may have used one too. Put on one zero, their energies agreed within 0.13 meV per atom in nine of ten, but about one magnetic run in fifty ended in another state."}, "notes": ["A learned potential took the relaxation's first steps, and DFT finished it. No distortion of lower symmetry was looked for, except any that an order of spins or orbitals brings, so the crystal may be unstable against one.", "The hull is built from a list of measured and predicted phases of these elements, in the same method. Most of those were relaxed by a learned potential and then loosely by DFT, which in a few left the potential's cell as it was.", "In our tests the cohesive energies of 22 transition metals missed by 0.4 eV per atom on average, and a compound carries its elements' errors in proportion.", "The formation energy is relative to fcc Sr (ferromagnetic in r²SCAN, unlike the real metal; the moments lower that metal by about 8 meV per Sr atom), fcc Rh and O₂ molecules.", "Our list of phases has no other structure of this formula, so none was compared.", "Its gap is called direct or indirect in the zone of the magnetic cell, which is twice as large as the crystal's primitive cell and folds its bands.", "The calculation leaves out spin–orbit coupling, which is strong on Rh, and can change or remove the moments, and with them the order and any gap.", "r²SCAN can choose the wrong magnetic order, or give one to a crystal that really has none."], "caution": "Some of these results are doubtful; see the notes after them.", "values": {"formation_energy_eV_per_atom": -1.322, "energy_above_hull_meV_per_atom": 34, "cohesive_energy_eV_per_atom": 4.62, "band_gap_eV": 0.23, "gap_is_direct": false, "least_direct_gap_eV": 0.27, "density_g_per_cm3": 5.21, "volume_Å3_per_atom": 13.79, "magnetic_order": "antiferromagnetic", "kind_of_order_is_decided_in_this_method": false, "net_moment_μB_per_formula_unit": 0.0, "dimensions_of_bonding": 3, "is_polar": false, "nearest_neighbours_Å": {"Rh–O": 1.95, "Sr–O": 2.52}, "neighbours": {"Sr": "6 O at 2.52 Å [SrO₆ octahedron, angles 83 to 97°]", "Rh": "6 O at 1.95 Å [RhO₆ octahedron, angles 80 to 95°]", "O": "2 Rh at 1.95 Å (100° apart) and 1 Sr at 2.52 Å"}, "shortest_distances_of_other_pairs_Å": {"Rh–Rh": 2.99}, "lowest_mixture_of_other_formulas": [{"formula": "Sr2Rh3O8", "space_group": "C2/m", "share_of_atoms": 0.722, "formation_energy_eV_per_atom": -1.652, "structure_is_from": "Alexandria"}, {"formula": "RhO2", "space_group": "P4_2/mnm", "share_of_atoms": 0.167, "formation_energy_eV_per_atom": -0.956, "structure_is_from": "the Materials Project"}, {"formula": "O2", "space_group": "C2/m", "share_of_atoms": 0.111, "formation_energy_eV_per_atom": -0.028, "structure_is_from": "the Materials Project"}], "energy_above_that_mixture_meV_per_atom": 34}, "structure": {"cell": {"a": 5.172, "c": 5.357}, "sites": [["Sr", "1a", 0, 0, 0], ["Rh", "2d", "1/3", "2/3", 0.5], ["O", "6k", 0.3725, 0, 0.3021]], "relaxed_in": "r²SCAN", "before_relaxation": {"source": "a calculated one from the Alexandria database", "space_group": "P-31m", "cell": {"a": 5.29, "c": 5.274}, "sites": [["Sr", "1a", 0, 0, 0], ["Rh", "2d", "1/3", "2/3", 0.5], ["O", "6k", 0.3808, 0, 0.2962]]}}, "notes_on_the_results": {"notes": ["Through its 6 O, Sr shares corners with 12 Rh. Through its 6 O, Rh shares edges with 3 Rh, and corners with 6 Sr.", "The relaxed crystal is itself among the listed phases, one from Alexandria.", "The magnetic order is undecided, since the states that were compared may fill their orbitals differently.", "In its magnetic order, a distortion strains the crystal by up to 1.6% and shifts atoms by up to 0.04 Å, which is averaged out in the structure that is given. Before that averaging, Rh has 6 O (2 at 1.92, 2 at 1.95 and 2 at 1.97 Å).", "Without a U, the gap in r²SCAN of a compound with moments on an open d shell can be several times too narrow."]}, "run_times": {"relaxation_and_ground_state": ["The learned potential PET-MAD, first guess at the structure, which DFT may not use (9 atoms): 11 s on 4 vCPUs (Intel Xeon).", "r²SCAN single point, 12 runs: from 5 s (9 atoms, 150 k-points, light settings) to 15 s (9 atoms, 5×5×5 k-mesh, spin-polarised, light settings) on 4 vCPUs (AMD EPYC), summing to 1.8 min.", "r²SCAN single point, 7 runs (spin-polarised): from 5 s (18 atoms, 96 k-points, light settings) to 16 s (18 atoms, 150 k-points) on 16 vCPUs, summing to 73 s.", "r²SCAN relaxation, 4 runs: from 9 s (9 atoms, 7×7×7 k-mesh, 6 steps) to 21 s (18 atoms, 150 k-points, spin-polarised, 7 steps) on 16 vCPUs (AMD EPYC), summing to 52 s.", "r²SCAN single point with band energies, 3 runs (18 atoms, 150 k-points, spin-polarised): from 17 s (bands at 34 k-points) to 39 s (bands at 176 k-points) on 16 vCPUs, summing to 76 s.", "Together these used 62 vCPU-minutes."]}}